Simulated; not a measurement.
{"material": "Ir₂Si on GaN(10-10)", "family": "contacts to nitride semiconductors", "design": {"semiconductor": "GaN", "face": "(10-10)", "contact": "Ir2Si"}, "name": "Ir₂Si on GaN(10-10)", "semiconductor": "GaN", "semiconductor_face": "(10-10)", "contact": "Ir2Si", "contact_structure": "Co₂Si type", "contact_space_group": "Pnma", "spin": "none, so any magnetic order is left out", "terminating_element": null, "segregated_element": null, "method": "Periodic cells of alternating semiconductor and contact, each with two interfaces and its own orientation of the contact, which takes the strain. The learned potential PET-MAD chose each cell's endings and arrangement. Our DFT code then relaxed all but the semiconductor's middle in r²SCAN (PAW, 480 eV). A barrier joins r²SCAN's Fermi level to the bulk's HSE06 band edges through the electrostatic potential in that middle, with spin–orbit coupling in the valence edge. It and the interface energy are means of the cell's two interfaces. The interface energy is against the bulk semiconductor and the strained contact, whose strain energy is the learned potential's, at the chemical potentials given, which are in the middle of any range that is left free, and against the pure element for any added atoms. That with no reservoir has each cell at the potentials that favour it least, of those that the two crystals allow. A relaxation has settled once its forces are under 0.12 eV/Å and the next step promises under 0.03 eV, or once they are under 0.35 eV/Å and two steps have gained under 0.03 eV.", "check_against_measurements": {"summary": "This method failed its comparison with measurements on such contacts. Against published electron barriers of 13 contacts on GaN and AlN, it was 1.16 eV off (root mean square), though studies of n-type and p-type layers differ by more than that among themselves. Within one study, the difference between two contacts was 1.00 eV off, which is worse than the 0.42 eV of predicting none. AlGaN₂, BN, most compounds and interface energies are unchecked. That comparison came before the search was made to favour stoichiometric faces, and a rerun of most of its cases was still worse than predicting none. The calculated gaps of GaN and AlN are 3.15 and 5.61 eV, against a measured 3.43 (Liu et al., MRS Proceedings) and 6.02 (Physical Review B 82, 075208, 2010). So these values are this method's, and aren't known to be a real contact's.", "properties": {}}, "notes": ["with one cell, the barrier is that of the arrangement found, and another search could give a different one", "every interface is clean and at 0 K; the search lets the outer 3 to 4 Å of each crystal mix, which for a reactive metal can take up most or all of the contact, as that may be only 11 Å thick", "the search is short and can miss the lowest arrangement, and the barriers have no image lowering or band bending", "the k-mesh is shifted to leave out the zone's centre, so states at a band's very edge aren't sampled; a negative barrier means that the Fermi level lies in the band, and its size is rough", "VASP supplied the band edges' small steps from the k-mesh to the true extrema, and the spin–orbit shift", "in choosing the cells, any more or less N than a stoichiometric face has was priced at whichever end of the semiconductor's range of chemical potentials favours it least"], "electron_barrier_eV": 0.89, "hole_barrier_eV": 2.26, "hse06_band_gap_eV": 3.15, "interface_energy_J_per_m2": 1.13, "interface_energy_with_no_reservoir_J_per_m2": 1.71, "values_are": "means over the cells", "cells_without_a_result": 0, "barrier_standard_error_eV": 0.34, "barrier_standard_error_is": "from the difference between a cell's two interfaces", "chemical_potentials_against_the_elements_eV": {"Ga": -0.65, "N": -0.65, "Ir": -0.37, "Si": -0.74}, "cells": [{"contact_face": "(001)", "contact_strains_percent": [6.7, -1.6], "area_angstrom2": 66.2, "formula": "Ga68Ir41N68Si27", "electron_barrier_eV": 0.89, "hole_barrier_eV": 2.26, "interface_energy_J_per_m2": 1.13, "rough_electron_barriers_at_the_semiconductors_upper_and_lower_faces_from_the_field_in_its_middle_eV": [1.24, 0.55], "k_mesh": [6, 2, 1], "largest_force_eV_per_angstrom": 0.085, "relaxation_settled": true, "thickest_mixed_layer_angstrom": 0.0, "contact_atoms": 68, "contact_atoms_over_3.6_angstrom_from_the_semiconductors": 44, "structure_from_the_learned_potential": {"lattice_angstrom": [[0.0, 5.194, 0.0], [-12.754, 0.0, 0.0], [-0.465, -2.294, 38.418]], "species": ["Ir", "Ir", "Ir", "Ir", "Si", "Si", "Si", "Ir", "Ir", "Ir", "Ir", "Ir", "Ir", "Si", "Ir", "Si", "Si", "Si", "Si", "N", "Ga", "N", "Ga", "Ga", "N", "Ga", "N", "Ga", "N", "Ga", "N", "Ga", "N", "N", "Ga", "N", "N", "Ga", "N", "Ga", "N", "Ga", "Ga", "Ga", "N", "N", "Ga", "Ga", "Ga", "N", "N", "N", "N", "N", "N", "Ga", "Ga", "Ga", "Ga", "Ga", "N", "Ga", "N", "Ga", "N", "Ga", "N", "Ga", "N", "Ga", "N", "Ga", "N", "Ga", "N", "Ga", "N", "Ga", "N", "Ga", "N", "Ga", "N", "Ga", "N", "Ga", "N", "Ga", "N", "Ga", "N", "Ga", "N", "Ga", "N", "Ga", "N", "Ga", "N", "Ga", "N", "Ga", "N", "Ga", "N", "Ga", "N", "Ga", "N", "Ga", "N", "Ga", "N", "Ga", "N", "Ga", "N", "Ga", "N", "Ga", "N", "Ga", "N", "Ga", "Ga", "N", "N", "Ga", "Ga", "N", "N", "N", "Ga", "N", "N", "Ga", "Ga", "Ga", "N", "N", "Ga", "Ga", "Ga", "N", "N", "N", "Ga", "N", "N", "Ga", "Ga", "Ga", "Ga", "N", "N", "Si", "Si", "Si", "Si", "Ir", "Ir", "Ir", "Ir", "Ir", "Ir", "Ir", "Si", "Si", "Si", "Ir", "Ir", "Ir", "Ir", "Ir", "Si", "Si", "Si", "Ir", "Ir", "Ir", "Ir", "Ir", "Ir", "Si", "Si", "Si", "Ir", "Ir", "Ir", "Ir", "Ir", "Ir", "Si", "Si", "Si", "Ir", "Ir", "Ir", "Ir", "Ir", "Ir", "Si", "Si", "Si"], "cartesian_positions_angstrom": [[-12.311, 3.565, -16.631], [-3.688, 3.368, -16.485], [-8.175, 3.482, -16.373], [-7.804, 0.938, -15.531], [-10.932, 2.099, -15.337], [-1.767, 2.452, -15.276], [-5.591, 1.888, -15.192], [-10.356, 5.04, -15.238], [-3.446, 0.747, -15.046], [-0.305, 0.474, -15.1], [-5.853, 4.225, -14.914], [-12.653, 3.071, -13.93], [-3.516, 3.321, -13.716], [-7.722, 4.671, -13.604], [-9.446, 2.987, -13.73], [-1.847, 4.915, -13.509], [-4.65, 5.242, -13.184], [-9.76, 0.751, -12.967], [-12.548, 0.963, -12.846], [-8.182, 0.441, -12.064], [-1.719, 2.638, -12.072], [-1.353, 0.606, -12.012], [-11.14, 3.438, -12.021], [-7.986, 2.428, -11.929], [-11.164, 0.428, -11.929], [-4.592, 2.571, -11.766], [-5.048, 0.76, -11.741], [-7.972, 5.092, -10.167], [-1.605, 3.214, -10.193], [-1.587, 5.169, -10.154], [-7.923, 3.135, -10.149], [-4.822, 5.173, -10.03], [-11.149, 3.3, -10.093], [-4.797, 3.234, -10.011], [-11.162, 0.073, -9.987], [-3.168, 0.623, -9.224], [-9.522, 0.632, -9.206], [-0.008, 2.618, -9.23], [-6.44, 0.585, -9.172], [-9.561, 2.584, -9.201], [-0.034, 0.666, -9.198], [-3.154, 2.579, -9.159], [-6.382, 2.529, -9.132], [-3.178, 5.187, -7.348], [-9.557, 3.23, -7.378], [-0.006, 3.244, -7.39], [-9.553, 5.186, -7.337], [-6.398, 5.164, -7.32], [-0.011, 5.199, -7.339], [-3.176, 3.232, -7.352], [-6.384, 3.213, -7.334], [-4.783, 0.628, -6.455], [-11.159, 0.641, -6.456], [-1.596, 0.643, -6.436], [-7.979, 0.631, -6.421], [-11.163, 2.6, -6.448], [-4.777, 2.585, -6.424], [-1.583, 2.598, -6.426], [-7.979, 2.582, -6.415], [-4.781, -0.001, -4.592], [-4.782, 3.237, -4.604], [-1.594, 0.001, -4.586], [-1.592, 3.241, -4.603], [-11.159, 0.002, -4.594], [-11.16, 3.238, -4.618], [-7.972, -0.004, -4.577], [-7.974, 3.238, -4.598], [-6.377, 2.599, -3.682], [-6.377, 0.642, -3.682], [-3.188, 2.599, -3.682], [-3.188, 0.642, -3.682], [0.0, 2.599, -3.682], [0.0, 0.642, -3.682], [-9.565, 2.599, -3.682], [-9.565, 0.642, -3.682], [-3.188, 0.002, -1.841], [-3.188, 3.239, -1.841], [0.0, 0.002, -1.841], [0.0, 3.239, -1.841], [-9.565, 0.002, -1.841], [-9.565, 3.239, -1.841], [-6.377, 0.002, -1.841], [-6.377, 3.239, -1.841], [-4.783, 2.599, -0.92], [-4.783, 0.642, -0.92], [-1.594, 2.599, -0.92], [-1.594, 0.642, -0.92], [-11.16, 2.599, -0.92], [-11.16, 0.642, -0.92], [-7.971, 2.599, -0.92], [-7.971, 0.642, -0.92], [-1.594, 0.002, 0.92], [-1.594, 3.239, 0.92], [-11.16, 0.002, 0.92], [-11.16, 3.239, 0.92], [-7.971, 0.002, 0.92], [-7.971, 3.239, 0.92], [-4.783, 0.002, 0.92], [-4.783, 3.239, 0.92], [-3.188, 2.599, 1.841], [-3.188, 0.642, 1.841], [0.0, 2.599, 1.841], [0.0, 0.642, 1.841], [-9.565, 2.599, 1.841], [-9.565, 0.642, 1.841], [-6.377, 2.599, 1.841], [-6.377, 0.642, 1.841], [0.0, 0.002, 3.682], [0.0, 3.239, 3.682], [-9.565, 0.002, 3.682], [-9.565, 3.239, 3.682], [-6.377, 0.002, 3.682], [-6.377, 3.239, 3.682], [-3.188, 0.002, 3.682], [-3.188, 3.239, 3.682], [-1.605, 2.6, 4.564], [-1.602, 0.652, 4.578], [-11.148, 2.599, 4.563], [-11.152, 0.652, 4.578], [-7.967, 2.6, 4.619], [-7.966, 0.635, 4.636], [-4.785, 2.6, 4.619], [-4.788, 0.635, 4.636], [-11.126, 5.203, 6.392], [-1.628, 5.204, 6.393], [-11.12, 3.256, 6.385], [-1.633, 3.257, 6.386], [-4.805, 5.187, 6.48], [-7.947, 5.186, 6.479], [-7.957, 3.225, 6.486], [-4.795, 3.226, 6.487], [-12.754, 0.692, 7.222], [0.0, 2.631, 7.197], [-3.195, 0.646, 7.387], [-9.559, 0.645, 7.386], [-3.175, 2.606, 7.378], [-9.577, 2.605, 7.375], [-6.375, 2.574, 7.435], [-6.377, 0.608, 7.496], [-12.753, 3.324, 8.953], [-12.754, 5.246, 8.995], [-3.2, 5.186, 9.204], [-9.551, 5.184, 9.202], [-3.136, 3.241, 9.233], [-9.616, 3.239, 9.229], [-6.375, 3.167, 9.3], [-6.374, 5.125, 9.357], [-1.557, 0.748, 10.028], [-11.196, 0.747, 10.027], [-1.454, 2.763, 10.142], [-11.297, 2.762, 10.139], [-4.732, 2.61, 10.257], [-8.016, 2.607, 10.25], [-4.726, 0.562, 10.284], [-8.024, 0.56, 10.284], [-1.271, 0.144, 11.604], [-11.484, 0.145, 11.602], [-4.524, 0.168, 12.058], [-8.221, 0.147, 12.054], [-12.75, 3.493, 12.147], [-4.33, 2.905, 12.626], [-8.422, 2.908, 12.612], [0.002, 1.048, 13.385], [-6.371, 4.68, 13.424], [-2.458, 4.711, 13.416], [-10.304, 4.695, 13.415], [-6.378, 2.172, 13.615], [-10.6, 2.254, 13.6], [-2.142, 2.27, 13.655], [-8.378, 1.057, 14.539], [-4.377, 1.066, 14.556], [-12.806, 3.716, 14.943], [-4.304, 3.695, 15.251], [-8.454, 3.686, 15.228], [-6.38, 4.863, 15.927], [-10.757, 4.83, 15.831], [-2.082, 4.833, 15.867], [-6.385, 2.067, 16.185], [-10.595, 2.018, 16.013], [-2.209, 2.028, 16.072], [-8.497, 0.37, 17.277], [-12.79, 0.396, 17.126], [-4.25, 0.421, 17.297], [-8.562, 2.762, 17.406], [-12.784, 2.792, 17.174], [-4.227, 2.795, 17.474], [-6.346, 3.97, 18.206], [-10.682, 3.93, 18.064], [-2.139, 3.943, 18.129], [-6.403, 1.378, 18.894], [-10.645, 1.319, 18.766], [-2.152, 1.36, 18.884], [-8.583, 0.283, 19.761], [-12.784, 0.191, 19.592], [-4.258, 0.154, 19.727], [-8.538, 3.012, 19.794], [-12.758, 2.996, 19.625], [-4.32, 2.974, 19.898], [-6.557, 4.72, 20.893], [-10.648, 4.645, 20.86], [-2.041, 4.611, 20.883], [-6.483, 2.331, 21.113], [-10.615, 2.228, 20.906], [-2.183, 2.286, 21.179]]}, "structure_relaxed_in_r2scan": {"lattice_angstrom": [[0.0, 5.194, 0.0], [-12.754, 0.0, 0.0], [-0.331, -2.296, 38.39]], "species": ["Ir", "Ir", "Ir", "Ir", "Si", "Si", "Si", "Ir", "Ir", "Ir", "Ir", "Ir", "Ir", "Si", "Ir", "Si", "Si", "Si", "Si", "N", "Ga", "N", "Ga", "Ga", "N", "Ga", "N", "Ga", "N", "Ga", "N", "Ga", "N", "N", "Ga", "N", "N", "Ga", "N", "Ga", "N", "Ga", "Ga", "Ga", "N", "N", "Ga", "Ga", "Ga", "N", "N", "N", "N", "N", "N", "Ga", "Ga", "Ga", "Ga", "Ga", "N", "Ga", "N", "Ga", "N", "Ga", "N", "Ga", "N", "Ga", "N", "Ga", "N", "Ga", "N", "Ga", "N", "Ga", "N", "Ga", "N", "Ga", "N", "Ga", "N", "Ga", "N", "Ga", "N", "Ga", "N", "Ga", "N", "Ga", "N", "Ga", "N", "Ga", "N", "Ga", "N", "Ga", "N", "Ga", "N", "Ga", "N", "Ga", "N", "Ga", "N", "Ga", "N", "Ga", "N", "Ga", "N", "Ga", "N", "Ga", "N", "Ga", "N", "Ga", "Ga", "N", "N", "Ga", "Ga", "N", "N", "N", "Ga", "N", "N", "Ga", "Ga", "Ga", "N", "N", "Ga", "Ga", "Ga", "N", "N", "N", "Ga", "N", "N", "Ga", "Ga", "Ga", "Ga", "N", "N", "Si", "Si", "Si", "Si", "Ir", "Ir", "Ir", "Ir", "Ir", "Ir", "Ir", "Si", "Si", "Si", "Ir", "Ir", "Ir", "Ir", "Ir", "Si", "Si", "Si", "Ir", "Ir", "Ir", "Ir", "Ir", "Ir", "Si", "Si", "Si", "Ir", "Ir", "Ir", "Ir", "Ir", "Ir", "Si", "Si", "Si", "Ir", "Ir", "Ir", "Ir", "Ir", "Ir", "Si", "Si", "Si"], "cartesian_positions_angstrom": [[-12.449, 3.589, -16.552], [-3.785, 3.308, -16.511], [-8.277, 3.516, -16.351], [-7.838, 0.992, -15.409], [-10.965, 2.233, -15.262], [-1.806, 2.568, -15.341], [-5.625, 1.955, -15.188], [-10.413, 5.13, -15.165], [-3.471, 0.845, -15.041], [-0.362, 0.565, -15.05], [-5.837, 4.275, -14.934], [-12.786, 3.124, -13.856], [-3.483, 3.375, -13.677], [-7.62, 4.652, -13.506], [-9.305, 2.978, -13.79], [-1.873, 4.988, -13.474], [-4.636, 5.264, -13.185], [-9.683, 0.794, -12.965], [-12.537, 1.0, -12.826], [-8.135, 0.478, -12.036], [-1.772, 2.651, -12.028], [-1.34, 0.645, -11.972], [-11.06, 3.424, -12.11], [-7.764, 2.494, -11.964], [-11.116, 0.478, -11.943], [-4.776, 2.643, -11.8], [-4.997, 0.78, -11.73], [-7.975, 5.113, -10.15], [-1.61, 3.234, -10.159], [-1.583, 5.182, -10.14], [-7.941, 3.166, -10.114], [-4.82, 5.191, -10.026], [-11.14, 3.305, -10.138], [-4.802, 3.258, -9.984], [-11.152, 0.066, -10.024], [-3.167, 0.638, -9.204], [-9.533, 0.643, -9.196], [0.008, 2.629, -9.255], [-6.436, 0.613, -9.156], [-9.564, 2.595, -9.227], [-0.016, 0.673, -9.198], [-3.169, 2.592, -9.17], [-6.395, 2.559, -9.125], [-3.177, 5.192, -7.352], [-9.564, 3.234, -7.378], [0.0, 3.249, -7.393], [-9.557, 5.19, -7.35], [-6.398, 5.176, -7.324], [-0.004, 5.205, -7.354], [-3.179, 3.237, -7.343], [-6.387, 3.224, -7.31], [-4.781, 0.633, -6.446], [-11.159, 0.644, -6.449], [-1.591, 0.644, -6.435], [-7.983, 0.635, -6.417], [-11.162, 2.603, -6.455], [-4.777, 2.59, -6.424], [-1.579, 2.6, -6.439], [-7.988, 2.588, -6.42], [-4.782, 0.0, -4.595], [-4.78, 3.239, -4.597], [-1.593, 0.002, -4.592], [-1.591, 3.241, -4.605], [-11.159, 0.004, -4.599], [-11.161, 3.24, -4.615], [-7.974, -0.003, -4.582], [-7.975, 3.239, -4.594], [-6.377, 2.599, -3.682], [-6.377, 0.642, -3.682], [-3.188, 2.599, -3.682], [-3.188, 0.642, -3.682], [0.0, 2.599, -3.682], [0.0, 0.642, -3.682], [-9.565, 2.599, -3.682], [-9.565, 0.642, -3.682], [-3.188, 0.002, -1.841], [-3.188, 3.239, -1.841], [0.0, 0.002, -1.841], [0.0, 3.239, -1.841], [-9.565, 0.002, -1.841], [-9.565, 3.239, -1.841], [-6.377, 0.002, -1.841], [-6.377, 3.239, -1.841], [-4.783, 2.599, -0.92], [-4.783, 0.642, -0.92], [-1.594, 2.599, -0.92], [-1.594, 0.642, -0.92], [-11.16, 2.599, -0.92], [-11.16, 0.642, -0.92], [-7.971, 2.599, -0.92], [-7.971, 0.642, -0.92], [-1.594, 0.002, 0.92], [-1.594, 3.239, 0.92], [-11.16, 0.002, 0.92], [-11.16, 3.239, 0.92], [-7.971, 0.002, 0.92], [-7.971, 3.239, 0.92], [-4.783, 0.002, 0.92], [-4.783, 3.239, 0.92], [-3.188, 2.599, 1.841], [-3.188, 0.642, 1.841], [0.0, 2.599, 1.841], [0.0, 0.642, 1.841], [-9.565, 2.599, 1.841], [-9.565, 0.642, 1.841], [-6.377, 2.599, 1.841], [-6.377, 0.642, 1.841], [0.0, 0.002, 3.682], [0.0, 3.239, 3.682], [-9.565, 0.002, 3.682], [-9.565, 3.239, 3.682], [-6.377, 0.002, 3.682], [-6.377, 3.239, 3.682], [-3.188, 0.002, 3.682], [-3.188, 3.239, 3.682], [-1.606, 2.597, 4.568], [-1.602, 0.65, 4.569], [-11.148, 2.597, 4.568], [-11.152, 0.65, 4.569], [-7.967, 2.601, 4.631], [-7.967, 0.637, 4.626], [-4.786, 2.601, 4.632], [-4.787, 0.637, 4.627], [-11.126, 5.2, 6.396], [-1.629, 5.2, 6.397], [-11.118, 3.256, 6.373], [-1.638, 3.256, 6.373], [-4.806, 5.191, 6.487], [-7.948, 5.191, 6.486], [-7.956, 3.23, 6.484], [-4.798, 3.23, 6.485], [-12.754, 0.688, 7.213], [-0.001, 2.629, 7.19], [-3.192, 0.65, 7.379], [-9.563, 0.65, 7.376], [-3.176, 2.61, 7.388], [-9.578, 2.61, 7.385], [-6.377, 2.58, 7.46], [-6.377, 0.613, 7.482], [-12.755, 3.326, 8.924], [-12.756, 5.242, 8.998], [-3.2, 5.193, 9.211], [-9.555, 5.194, 9.208], [-3.131, 3.254, 9.227], [-9.623, 3.255, 9.223], [-6.377, 3.181, 9.313], [-6.378, 5.131, 9.362], [-1.548, 0.75, 10.024], [-11.207, 0.752, 10.019], [-1.446, 2.755, 10.126], [-11.307, 2.757, 10.12], [-4.72, 2.614, 10.269], [-8.035, 2.613, 10.266], [-4.734, 0.578, 10.249], [-8.022, 0.576, 10.247], [-1.268, 0.151, 11.619], [-11.488, 0.159, 11.613], [-4.543, 0.325, 12.062], [-8.218, 0.323, 12.061], [-12.748, 3.488, 12.085], [-4.303, 2.865, 12.651], [-8.449, 2.854, 12.649], [0.003, 1.095, 13.421], [-6.382, 4.665, 13.342], [-2.555, 4.839, 13.396], [-10.21, 4.813, 13.386], [-6.38, 2.055, 13.411], [-10.66, 2.41, 13.618], [-2.088, 2.43, 13.617], [-8.263, 1.085, 14.626], [-4.512, 1.094, 14.62], [-12.758, 3.656, 14.924], [-4.287, 3.709, 15.258], [-8.469, 3.702, 15.25], [-6.378, 4.887, 15.875], [-10.678, 4.841, 15.818], [-2.083, 4.829, 15.835], [-6.378, 2.095, 16.237], [-10.574, 2.014, 15.997], [-2.182, 2.015, 15.991], [-8.513, 0.392, 17.326], [-12.772, 0.358, 17.077], [-4.203, 0.438, 17.307], [-8.559, 2.761, 17.433], [-12.771, 2.747, 17.171], [-4.196, 2.788, 17.476], [-6.328, 4.005, 18.191], [-10.691, 3.917, 18.053], [-2.087, 3.908, 18.08], [-6.385, 1.393, 18.898], [-10.658, 1.305, 18.794], [-2.096, 1.32, 18.85], [-8.606, 0.281, 19.776], [-12.748, 0.16, 19.584], [-4.267, 0.141, 19.692], [-8.535, 3.056, 19.815], [-12.735, 2.965, 19.645], [-4.28, 2.986, 19.884], [-6.561, 4.772, 20.916], [-10.672, 4.658, 20.896], [-2.009, 4.596, 20.871], [-6.444, 2.394, 21.091], [-10.592, 2.245, 20.935], [-2.16, 2.283, 21.081]]}}], "notes_on_the_results": {"notes": ["the search could add or remove atoms at the chemical potentials given, as if from a reservoir, and the interface energy includes what that gained; had the two crystals been their only source, with pure elements left over, the same cells would give 1.71 J/m², or less if those elements reacted in turn"]}, "run_times": ["structure search with the learned potential PET-MAD (204 atoms): 966 s on 16 vCPUs (AMD EPYC).", "r²SCAN relaxation in our DFT code (204 atoms): 976 s on 16 vCPUs (Intel Xeon).", "r²SCAN single point in our DFT code (204 atoms): 1,779 s on 16 vCPUs (Intel Xeon)."]}